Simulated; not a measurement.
{"formula": "La3Pt3Ge", "space_group": "C2/m", "property": "orbital make-up of the electronic states", "method": {"name": "r²SCAN, with Löwdin's projections of the states", "program": "our DFT code", "known_error": "In our tests on 61 crystals, our DFT code and VASP agreed within 0.05 eV on a centre and 1 point on a share nine times in ten, but another choice of orbitals often changes a share by 10 to 60% of itself, and typically moves a centre by 0.1 eV, or by 0.3 for an early metal's d and 0.7 for a metal's p."}, "notes": ["Our DFT code projects the states on free atoms' orbitals, made orthogonal by Löwdin's method, and our own script averages over energy, so counts and shares are approximate.", "A shell's centre is the mean energy of the middle 80% of its filled states, over all its element's atoms, and its marks are the means around their 10% and 90% points. Its count includes its share of the bonds, so a formally empty shell has one too.", "Energies are from the Fermi level, and states are counted down to −12 eV, or −17 for La 5d, Ge 4s and Ge 4p. A shell may have gaps between its marks, so its centre is a mean and needn't be a level. Weight in a distant band can pull a mark far out, and the centre too.", "Densities of states are of both spins, and are converged to about 5%, except beside narrow peaks and in dips. Those at the Fermi level are averaged over about 0.1 eV, so beside a steep edge they take in its tail.", "The rest of the states lies in shells that aren't named, such as most elements' outer s, or in no orbital, as between the atoms. Most metals' empty p shells aren't projected on, so their neighbours' counts and shares take in part of that weight.", "The d shell of La is wide enough to take in part of the neighbours' states, so its weight in the filled states and at the Fermi level can be too high.", "The f shell of La is empty in the free atom, so its count is mixed in from other states, and its weight in the filled states and at the Fermi level depends much on the projection.", "These states are calculated without spin–orbit coupling, which would split Pt 5d."], "values": {"filled_shells": {"La 5d": {"electrons_per_atom": 2.1, "centre_eV": -2.59, "lower_mark_eV": -5.3, "upper_mark_eV": -0.3}, "La 4f": {"electrons_per_atom": 0.2, "centre_eV": -2.24, "lower_mark_eV": -4.3, "upper_mark_eV": -0.2}, "Pt 5d": {"electrons_per_atom": 8.9, "centre_eV": -3.39, "lower_mark_eV": -4.4, "upper_mark_eV": -2.2}, "Ge 4s": {"electrons_per_atom": 1.4, "centre_eV": -8.71, "lower_mark_eV": -9.8, "upper_mark_eV": -2.5}, "Ge 4p": {"electrons_per_atom": 2.8, "centre_eV": -3.08, "lower_mark_eV": -5.3, "upper_mark_eV": -0.4}}, "states_at_the_fermi_level_per_eV_per_atom": 0.73, "mean_states_per_eV_per_atom_in_ranges_from_the_fermi_level": {"−1.5 to 0 eV": 0.52, "−0.3 to 0 eV": 0.68, "0 to 0.3 eV": 0.83, "0 to 1.5 eV": 0.83}, "shares_at_the_fermi_level_percent": {"La 5d": 49, "Ge 4p": 15, "Pt 5d": 12, "La 4f": 6, "Ge 4s": 1, "the rest": 16}, "states_at_the_fermi_level_per_eV_per_atom_of_its_element": {"La 5d": 0.83, "La 4f": 0.1, "Pt 5d": 0.21, "Ge 4s": 0.057, "Ge 4p": 0.77}}, "structure": {"cell": {"a": 11.149, "b": 4.256, "c": 15.138, "beta": 110.68}, "sites": [["La", "4i", 0.0294, 0, 0.3868], ["La", "4i", 0.1019, 0, 0.9231], ["La", "4i", 0.2443, 0, 0.2295], ["Pt", "4i", 0.3612, 0, 0.4519], ["Pt", "4i", 0.3727, 0, 0.9229], ["Pt", "4i", 0.4734, 0, 0.7667], ["Ge", "4i", 0.26, 0, 0.6017]], "relaxed_in": "r²SCAN", "starting_structure": "a calculated one from the Alexandria database"}, "ground_state": {"method": "r²SCAN", "program": "our DFT code", "energy_above_hull_meV_per_atom": 86, "magnetic_order": "none"}, "notes_on_the_results": {"notes": ["Within 1.5 eV of the Fermi level the density of states, per eV and atom and averaged over about 0.1 eV, is highest (1.05) at the upper end of that range. Within 1.5 eV of the Fermi level it is lowest (0.28) at the lower end of that range."]}, "run_times": {"this_property": ["Our DFT code, r²SCAN single point with density of states (14 atoms, 9×9×9 k-mesh, 17×17×17 k-mesh for the density of states): 3.1 min on 16 vCPUs (AMD EPYC)."]}}